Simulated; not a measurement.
{"formula": "K2PbPuBr8", "space_group": "P2/m", "property": "effective masses", "method": {"name": "r²SCAN+rVV10 without spin–orbit coupling or phonons, as the bare bands' conductivity masses, averaged over each edge's carriers at 300 K", "program": "The DFT code and BoltzTraP2 26.3.1"}, "notes": ["A carrier's mass is the harmonic mean over directions.", "The distance to the next band is the least at one k-point, among the states within 0.1 eV of the edge.", "The moments are held in their order, which a real crystal may have lost at 300 K. Another order, even of nearly the same energy, can halve or double a heavy mass.", "Values are capped at 50 mₑ. A heavier mass is only rough, and the interpolation's noise can make it far too light.", "In reality an actinide's 5f bands are much changed by spin–orbit coupling and by correlation, which are left out, so the figures for any edge that is made of them are only a rough guide.", "The remaining notes are on the crystal's structure and ground state.", "A partly filled 5f shell has several states in r²SCAN, and a calculation can end in one that is up to 0.1 eV per atom above the lowest, with another gap and another ranking of the magnetic orders.", "r²SCAN puts the filled 5f levels of plutonium too high and the empty ones too low, so the real gap may be much wider than r²SCAN's, as it was by 1.5 to 2 eV in our tests of three dioxides.", "The ground state's two gaps alone don't show whether spin–orbit coupling has inverted the bands.", "r²SCAN+rVV10 can choose the wrong magnetic order, or give one to a crystal that really has none."], "caution": "Some of these results are doubtful; see the notes after them.", "values": {"electron_mass_mₑ": "over 50", "electron_masses_by_direction_mₑ": {"along a": 17, "normal to the ab plane": "over 50", "along b": "over 50"}, "electron_density_of_states_mass_mₑ": 13, "effective_density_of_conduction_states_at_300_K_per_cm3": 1.1e+21, "distance_to_the_next_conduction_band_of_its_spin_eV": 0.19, "hole_mass_mₑ": 3.5, "hole_masses_by_direction_mₑ": {"along [101]": 1.6, "along b": 6.1, "at 6° from [10−1]": 19}, "hole_density_of_states_mass_mₑ": 5.8, "effective_density_of_valence_states_at_300_K_per_cm3": 3.5e+20, "distance_to_the_next_valence_band_of_its_spin_eV": 0.0}, "structure": {"cell": {"a": 7.384, "b": 8.95, "c": 6.769, "beta": 94.23}, "sites": [["K", "2i", 0, 0.2493, 0], ["Pb", "1g", 0.5, 0, 0.5], ["Pu", "1h", 0.5, 0.5, 0.5], ["Br", "2m", 0.2773, 0, 0.1286], ["Br", "2n", 0.2936, 0.5, 0.1481], ["Br", "4o", 0.273, 0.2753, 0.6242]], "relaxed_in": "r²SCAN+rVV10", "starting_structure": "a calculated one from the Alexandria database"}, "ground_state": {"method": "r²SCAN+rVV10", "program": "dft", "energy_above_hull_meV_per_atom": 84, "magnetic_order": "antiferromagnetic", "kind_of_order_is_decided_in_this_method": false}, "notes_on_the_results": {"notes": ["Electrons: 17.2 mₑ along a, 15000 normal to the ab plane and 31000 along b, with a harmonic mean of 52. Their density-of-states mass, with all bands and valleys, is 12.7 mₑ. At the edge's own wavevector, the next band of its spin lies 0.28 eV higher. Among the states within 0.1 eV of the edge, that vertical distance falls to about 0.19 eV.", "The gap of these bands, 0.35 eV, is well under HSE06's, 1.08, so their edges may be other states than the real ones, or have other shapes.", "The magnetic cell is twice as large as the crystal's primitive cell. That folds the bands, so the next band can be the same one, brought from another wavevector.", "The remaining notes are on the crystal's structure and ground state.", "The ground state's moments on plutonium are the spins alone, without the orbital moments that spin–orbit coupling brings. The real moments on plutonium, and their order, may be quite different, or they may vanish.", "The magnetic order is undecided, since the lowest states are too close to rank with confidence."], "on_the_method": {"known_error": "We have no test on magnets or on bands as narrow as its electrons' and holes', whose masses depend strongly on the functional, and whose real carriers often hop as small polarons."}}, "run_times": {"this_property": ["r²SCAN+rVV10 single point with band energies, 6 runs (24 atoms, 45 k-points, spin-polarised): from 1.8 min (bands at 24 k-points) to 7.5 min (bands at 320 k-points) on 16 vCPUs (Intel Xeon), summing to 23 min.", "BoltzTraP2, band interpolation and Boltzmann transport (24 atoms, 14 bands, 422 irreducible k-points): 8 s on 4 vCPUs (Intel Xeon).", "Together these used 6.1 vCPU-hours."]}}